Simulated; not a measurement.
{"formula": "CaSi2B2O8", "space_group": "Pnma", "property": "vacancy", "of": {"defect": "Si vacancy", "charge": 0}, "method": {"name": "r²SCAN supercell, relaxed in a fixed cell", "program": "dft", "known_error": "In 25 pure metals the vacancy's energy was 0.3 eV from the measured one on average and up to 1.1 eV off, and five vacancies other than O's in compounds with a gap were 0.2 to 1.1 eV too low; no alloy or metallic compound was checked, and of magnetic compounds only two oxides, whose O vacancies were 0.3 and 0.9 eV too high."}, "notes": ["It is in a supercell of 104 atoms that repeats every 11.2 Å.", "In the compound the chemical potential of Si is at most its element's, and wherever it is lower, the vacancy costs less by as much.", "Only the neutral defect was calculated, though in a crystal with a gap a charged one may cost less.", "The remaining notes are on the crystal's structure and ground state.", "The gap in r²SCAN is typically 20 to 30% too narrow, by our tests."], "caution": "Some of these results are doubtful; see the notes after them.", "structure": {"cell": {"a": 8.038, "b": 7.734, "c": 8.773}, "sites": [["Ca", "4c", 0.1146, 0.25, 0.0769], ["Si", "8d", 0.0531, 0.0556, 0.6925], ["B", "8d", 0.2418, 0.0794, 0.4195], ["O", "4c", 0.3168, 0.25, 0.4288], ["O", "4c", 0.4859, 0.25, 0.8366], ["O", "8d", 0.1009, 0.0786, 0.3142], ["O", "8d", 0.126, 0.0423, 0.865], ["O", "8d", 0.1935, 0.0035, 0.5681]], "relaxed_in": "r²SCAN", "starting_structure": "a measured one from the Crystallography Open Database"}, "values": {"formation_energy_with_its_atom_put_in_its_element_eV": 13.47, "element_as": "Si (space group Fd-3m)", "change_of_net_moment_muB": 0.0}, "ground_state": {"method": "r²SCAN", "program": "dft", "energy_above_hull_meV_per_atom": 0, "magnetic_order": "none"}, "notes_on_the_results": {"notes": ["With no atom moved, it would take 18.27 eV in a run without spin, and perhaps far less with spin.", "Relaxing moves the nearest atoms: 4 O by between 0.41 Å inwards and 0.35 Å outwards. That counts only the distance from the site, and the whole move is up to 2.80 Å. The distances that shorten by 0.4 Å or more, to under 3.6 Å, are 1 Ca–O from 3.02 to 2.26 Å, 1 O–O from 2.66 to 1.38 Å, 1 B–Ca from 3.27 to 2.83 Å, 1 O–O from 2.64 to 1.51 Å, 1 O–Si from 4.23 to 2.39 Å, 1 Ca–O from 4.61 to 3.57 Å and 15 more, which may include new bonds.", "The crystal's gap in r²SCAN is 6.48 eV, and the vacancy leaves 4.0 electrons in it, about 0.9 eV above the valence band, and 2.0 electrons in it, about 1.6 eV above the valence band, and 2.0 empty states in it, about 5.1 eV above the valence band. Further filled levels lie up to about 0.2 eV above the valence band.", "A learned potential (PET-OMat) gave DFT its first guess. It also pushed the atoms around this vacancy to look for other minima, and the lowest that it reached in that way led DFT to the same energy as another starting structure. Ten further starting structures for DFT had a new bond or two between the vacancy's anions, or one anion moved into the empty site. One of the first kind gave the lowest form. Also relaxed: the same site from a starting structure with bonded anions, 0.29 eV higher (its largest move is O's 1.67 Å, its shortest new contact is O–O at 1.44 Å and its highest filled level lies about 1.7 eV above the valence band); the same site from a starting structure with an anion in the empty site, 0.54 eV higher (its largest move is O's 1.51 Å, its shortest new contact is O–O at 1.45 Å and its highest filled level lies about 1.7 eV above the valence band); the same site from a starting structure with an anion in the empty site, 0.70 eV higher (its largest move is O's 1.93 Å, its shortest new contact is O–O at 1.44 Å and its highest filled level lies about 1.7 eV above the valence band); the same site from a starting structure with bonded anions, 0.82 eV higher; the same site from its first guess, 0.84 eV higher; the same site from a starting structure with bonded anions, 2.24 eV higher; the same site from a starting structure with an anion in the empty site, 2.73 eV higher."]}, "run_times": {"this_property": ["The learned potential PET-OMat, relaxations of a supercell with a vacancy (103 atoms, 1 defect position): 2.2 min on 16 vCPUs (Intel Xeon).", "r²SCAN relaxation in a fixed cell, 17 runs (2×2×2 k-mesh): from 49 s (103 atoms, 8 steps) to 3.1 min (103 atoms, spin-polarised, 8 steps) on 16 vCPUs, summing to 33 min.", "r²SCAN single point, 32 runs (103 atoms): from 27 s to 2.4 min (both of those: 2×2×2 k-mesh, spin-polarised) on 16 vCPUs, summing to 36 min.", "r²SCAN single point, 2 runs (52 atoms): 28 s (32 k-points) and 31 s (16 k-points) on 4 vCPUs (Intel Xeon).", "Together these used 19 vCPU-hours.", "Its runs, timed or not, include those on the perfect crystal, but not any shared ones behind its element's energy."]}}